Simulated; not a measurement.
{"formula": "TiS2", "space_group": "P-3m1", "property": "relaxed structure and ground state", "method": {"name": "revPBE+D3", "program": "dft", "in_general": "The crystal is relaxed with density functional theory in a plane-wave PAW code, using revPBE+D3, with spin. That is revPBE, a GGA functional, with the D3(BJ) correction for dispersion forces. DFT starts from a learned potential's guess (PET-MAD or PET-OMat) where that lies near the starting structure, and from the starting structure too where the guess goes far. A few collinear magnetic orders are tried wherever a moment survives, and the relaxation keeps the starting symmetry unless such an order lowers it. All this is at 0 K, for perfectly ordered crystals, without zero-point energy, spin–orbit coupling or a Hubbard U."}, "values": {"volume_Å3_per_atom": 17.19, "density_g_per_cm3": 3.61, "formation_energy_eV_per_atom": -1.364, "band_gap_eV": 0.0, "magnetic_order": "none"}, "structure": {"cell": {"a": 3.333, "c": 5.359}, "sites": [["Ti", "1a", 0, 0, 0], ["S", "2d", "1/3", "2/3", 0.2674]], "relaxed_in": "revPBE+D3", "starting_structure": "a measured one from the Crystallography Open Database", "before_relaxation": {"space_group": "P-3m1", "cell": {"a": 3.412, "c": 5.695}, "sites": [["Ti", "1a", 0, 0, 0], ["S", "2d", "1/3", "2/3", 0.25]]}}, "measured": ["Measured at an unlisted temperature: a = 3.412 Å and c = 5.695 Å (Ehrlich, Zeitschrift für anorganische und allgemeine Chemie 260, 1, 1949; COD 1537865). The relaxed volume is 10.2% smaller. In the measured cell, the relaxed fractional coordinates put every atom within 0.10 Å of its measured place."], "notes_on_the_results": {"notes": ["Relaxed TiS₂: space group P-3m1, 3 atoms in the primitive cell, 17.19 Å³ per atom, 3.61 g/cm³", "Neighbours: Ti has 6 S at 2.40 Å [TiS₆ octahedron]. S has 3 Ti at 2.40 Å. The shortest Ti–Ti distance is 3.33 Å.", "The strongest bonds, judged by their lengths, form layers, and the shortest contact between those is S–S at 3.15 Å.", "Formation energy: −1.364 eV per atom, from ω-Ti (space group P6/mmm; revPBE+D3 puts this form 19 meV per atom lower than hcp Ti) and orthorhombic S₈ (space group Fddd).", "Magnetism: no moments. No lower state came from starting with parallel spins.", "Band gap (revPBE+D3): none, as the valence and conduction bands overlap, by at least 0.57 eV. The density of states at the Fermi level, averaged over about 0.1 eV, is 0.18 per eV per atom."]}, "run_times": {"this_calculation": ["revPBE+D3 single point, 4 runs (3 atoms): from 2 s (756 k-points, light settings) to 4 s (756 k-points, spin-polarised, light settings) on 4 vCPUs (AMD EPYC), summing to 13 s.", "revPBE+D3 relaxation, 2 runs (3 atoms): 5 s (847 k-points, 6 steps) and 6 s (726 k-points, 8 steps) on 4 vCPUs (AMD EPYC).", "revPBE+D3 relaxation (3 atoms, 5,200 k-points, 7 steps): 6 s on 16 vCPUs (AMD EPYC).", "revPBE+D3 single point with band energies, 4 runs (3 atoms, 972 k-points): from 3 s (bands at 15 k-points) to 10 s (bands at 1,603 k-points) on 4 vCPUs (AMD EPYC), summing to 22 s.", "s-dftd3, D3 dispersion energies at several volumes (3 atoms): 1 s on 4 vCPUs (Intel Xeon).", "Together these used 4.7 vCPU-minutes."]}}